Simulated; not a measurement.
{"formula": "Ba5In4Te4S7", "space_group": "Imm2", "property": "spin–orbit splittings at the band edges", "method": {"name": "r²SCAN with spin–orbit coupling", "program": "dft", "known_error": "In our tests on 11 semiconductors with no atom heavier than tellurium, r²SCAN's split-off energies were typically 5% under the measured ones (in Carrier and Wei, arXiv:cond-mat/0403409), while its gaps are usually too narrow, and its spin splittings have had only one test against measurement (Sakano et al., arXiv:1205.3005)."}, "notes": ["The bands, and so the gap, were made self-consistent with spin–orbit coupling, with no atom moved.", "Coordinates of k are in the reciprocal axes of the conventional cell.", "The remaining notes are on the crystal's structure and ground state.", "The gap in r²SCAN+rVV10 is typically 20 to 30% too narrow, by our tests."], "structure": {"cell": {"a": 4.391, "b": 39.104, "c": 7.361}, "sites": [["Ba", "2a", 0, 0, 0], ["Ba", "4d", 0, 0.1134, 0.1506], ["Ba", "4d", 0, 0.1846, 0.6505], ["In", "4d", 0, 0.302, 0.6298], ["In", "4d", 0, 0.4458, 0.0092], ["Te", "4d", 0, 0.0893, 0.6524], ["Te", "4d", 0, 0.2407, 0.0633], ["S", "2b", 0, 0.5, 0.1831], ["S", "4d", 0, 0.3418, 0.8835], ["S", "4d", 0, 0.3474, 0.3977], ["S", "4d", 0, 0.4476, 0.6744]], "relaxed_in": "r²SCAN+rVV10", "starting_structure": "a measured one from the Crystallography Open Database"}, "values": {"r²SCAN_gap_without_the_coupling_eV": 1.68, "r²SCAN_gap_with_the_coupling_eV": 1.61, "valence_top_at": "near k = (0.04, 0.04, 0)", "conduction_bottom_at": "Γ", "valence_spin_splitting_meV": 44, "valence_spin_splitting_coefficient_α_eV_Å": 0.44, "conduction_spin_splitting_meV": 0, "conduction_spin_splitting_coefficient_α_eV_Å": 0.18}, "measured": ["Measured: band gap 2.13 eV (optical absorption edge)."], "ground_state": {"method": "r²SCAN+rVV10", "program": "dft", "energy_above_hull_meV_per_atom": 1, "magnetic_order": "none"}, "notes_on_the_results": {"notes": ["Without the coupling, neither edge is a threefold level that lies clear of the other bands, so no split-off energy is given.", "Spins at the valence edge: the band's two branches lie 44 meV apart. The edge lies 0.060 Å⁻¹ from Γ, where time reversal makes them meet, and 10 meV higher than the band there. Near Γ they part by 2αk, with a linear coefficient α of 0.44 eV Å along [1 0 0] and next to nothing across it. The spins keep mostly to one axis, along [0 1 0]. Their component along it makes up 99% of their squared length, with each direction of k weighted by its splitting squared. Rashba's pattern makes up 60% of the spins' squared length, with the same weights.", "Spins at the conduction edge: the band's two branches lie within 1 meV of each other. Near Γ they part by 2αk, with a linear coefficient α of 0.18 eV Å along [1 0 0] and next to nothing across it. The spins keep mostly to one axis, along [0 1 0]. Their component along it makes up 100% of their squared length, with each direction of k weighted by its splitting squared. Rashba's pattern makes up 44% of the spins' squared length, with the same weights."]}, "run_times": {"this_property": ["r²SCAN single point (20 atoms, 36 k-points): 30 s on 4 vCPUs (AMD EPYC).", "r²SCAN single point (20 atoms, 80 k-points): 15 s on 16 vCPUs (AMD EPYC).", "r²SCAN single point with band energies (20 atoms, 36 k-points, bands at 38 k-points): 33 s on 16 vCPUs (AMD EPYC).", "r²SCAN single point with band energies (20 atoms, 36 k-points, bands at 8 k-points): 46 s on 4 vCPUs (AMD EPYC).", "r²SCAN+SOC single point with band energies (20 atoms, 36 k-points, with a search for the band edges over many further k-points): 2.1 min on 16 vCPUs (AMD EPYC).", "Together these used 51 vCPU-minutes."]}}